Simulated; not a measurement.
{"formula": "CaPdTeO6", "space_group": "P-31c", "property": "elastic stiffness", "method": {"name": "r²SCAN, from the stresses under strains of about 1% with the atoms relaxed, at 0 K", "program": "dft", "known_error": "In our tests of r²SCAN on semiconductors and insulators without moments, the bulk modulus was typically 6% from the measured one (167 crystals), and the shear modulus 4%, mostly too high (57)."}, "notes": ["The constants are the independent ones, in Voigt's notation, with x along a and y in the plane of a and b.", "The first three moduli are a polycrystal's, as Hill's means of Reuss's and Voigt's bounds, and they give the sound speeds and the Debye temperature. The hydrostatic bulk modulus is a single crystal's, in the limit of zero pressure. The minimum conductivity is Cahill's estimate of what vibrations alone would carry in the same solid fully disordered, at high temperature, and isn't the crystal's.", "An elastically stable crystal can still have unstable vibrations.", "The values leave out spin–orbit coupling.", "The remaining notes are on the crystal's structure and ground state.", "In our tests on compounds of Rh, Ir, Pd, Pt or Au with oxygen or a halogen, the gap in r²SCAN was typically 30 to 50% narrower than HSE06's, which may itself be too wide."], "structure": {"cell": {"a": 5.162, "c": 10.092}, "sites": [["Ca", "2b", 0, 0, 0], ["Pd", "2c", "1/3", "2/3", 0.25], ["Te", "2d", "2/3", "1/3", 0.25], ["O", "12i", 0.0092, 0.3695, 0.6432]], "relaxed_in": "r²SCAN", "starting_structure": "a calculated one from the Alexandria database"}, "values": {"bulk_modulus_GPa": 113, "shear_modulus_GPa": 56.2, "young_modulus_GPa": 145, "poisson_ratio": 0.29, "elastically_stable": true, "elastic_constants_GPa": {"C11": 251, "C12": 113, "C13": 65.6, "C33": 119, "C44": 49.3, "C15": 9.8}, "density_g_per_cm3": 5.28, "hydrostatic_bulk_modulus_GPa": 102, "bulk_modulus_bounds_GPa": [102, 123], "shear_modulus_bounds_GPa": [53.8, 58.6], "universal_anisotropy_index": 0.66, "bulk_over_shear_modulus": 2.01, "young_moduli_along_x_y_z_GPa": [184, 184, 94.9], "linear_compressibilities_along_x_y_z_per_TPa": [1.53, 1.53, 6.75], "longitudinal_sound_speed_km_per_s": 5.96, "transverse_sound_speed_km_per_s": 3.26, "mean_sound_speed_km_per_s": 3.64, "debye_temperature_K": 461, "minimum_lattice_thermal_conductivity_W_per_m_K": 1.3}, "ground_state": {"method": "r²SCAN", "program": "dft", "energy_above_hull_meV_per_atom": 0, "magnetic_order": "none"}, "run_times": {"this_property": ["r²SCAN relaxation in a fixed cell for the elastic constants, 5 runs (18 atoms, 108 k-points): from 6 s (1 step) to 19 s (5 steps) on 16 vCPUs (AMD EPYC), summing to 72 s."]}}